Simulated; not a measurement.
{"formula": "Ni3Rh2", "space_group": "I4/mmm", "property": "electric field gradients and quadrupole couplings", "method": {"name": "r²SCAN", "program": "our DFT code", "known_error": "In our tests on 74 crystals, none a known magnet or with a U, 83 quadrupole couplings lay typically 10% from the measured ones, but small ones can be far off, and in four salts with nearly degenerate d orbitals Fe's Mössbauer splittings were mostly 1.6 to 3 times too large."}, "notes": ["The gradients are for atoms at rest. Vzz is the tensor's principal value of largest size. A coupling is the size of eQVzz/h, for the isotope's tabulated quadrupole moment Q (Stone, IAEA, INDC(NDS)-0833, 2021). A site's number counts its element's sites in the structure's order.", "The gradients are those of the magnetic state, whose order, uneven filling of the orbitals or slight distortion can give a site a gradient or an asymmetry that the structure's symmetry forbids. Where it makes a site's atoms differ, the largest is given. An NQR line leaves out the hyperfine field of that order, which would split it.", "The remaining notes are on the crystal's structure and ground state.", "r²SCAN can give a metal moments that are too large, or that the real one lacks, and can choose the wrong order."], "caution": "Some of these results are doubtful; see the notes after them.", "structure": {"cell": {"a": 2.598, "c": 17.93}, "sites": [["Ni", "2a", 0, 0, 0], ["Ni", "4e", 0, 0, 0.2033], ["Rh", "4e", 0, 0, 0.3972]], "relaxed_in": "r²SCAN", "starting_structure": "a calculated one from the Alexandria database"}, "values": {"sites": {"Ni1": {"Vzz_1e21_V_per_m2": -2.86, "asymmetry": 0.0, "Vzz_axis": "along c", "isotope": "61Ni", "quadrupole_coupling_size_MHz": 11.2, "highest_NQR_line_MHz": 5.61}, "Ni2": {"Vzz_1e21_V_per_m2": -1.89, "asymmetry": 0.0, "Vzz_axis": "along c", "isotope": "61Ni", "quadrupole_coupling_size_MHz": 7.39, "highest_NQR_line_MHz": 3.69}, "Rh": {"Vzz_1e21_V_per_m2": -0.29, "asymmetry": 0.0}}}, "ground_state": {"method": "r²SCAN", "program": "our DFT code", "energy_above_hull_meV_per_atom": 31, "magnetic_order": "ferromagnetic"}, "notes_on_the_results": {"notes": ["By Löwdin's projections, Ni1's d orbitals hold 8.71 electrons, and dxy + dx²−y² − (dxz + dyz)/2 − dz² is −0.04, with z along the axis of Vzz; Ni2's d orbitals hold 8.74 electrons, and dxy + dx²−y² − (dxz + dyz)/2 − dz² is −0.04, with z along the axis of Vzz. These counts move charge from anions to cations, so they compare only between sites with like neighbours, and to about 0.03 electron. A positive imbalance makes Vzz more positive, but uneven p orbitals, which aren't counted, often outweigh it.", "The gradient at Ni1 and Ni2 is less sure than the known error says. In our repeats of gradients over 0.3 × 10²¹ V/m² that passed our other checks, our DFT code's and VASP's sizes differed by over a quarter at 17 of 48 sites of Ni and 12 of 44 of Ir, against 4% of all others.", "At Rh, a coarser mesh of k-points may change the gradient by up to a quarter, or by 0.04 × 10²¹ V/m² where it is small.", "The remaining notes are on the crystal's structure and ground state.", "Another structure of this formula, one from Alexandria in space group Immm, lies 13 meV per atom below the crystal.", "The ground state leaves out spin–orbit coupling, which is strong on Rh, and can change or remove the moments, and with them the order and any gap."]}, "run_times": {"this_property": ["Our DFT code, r²SCAN single point with electric field gradients (5 atoms, 6,912 k-points, spin-polarised): 90 s on 16 vCPUs (Intel Xeon).", "Our DFT code, r²SCAN single point with electric field gradients (5 atoms, 3,125 k-points, spin-polarised): 41 s on 4 vCPUs (AMD EPYC).", "Our DFT code, r²SCAN single point (5 atoms, 1,600 k-points, spin-polarised): 26 s on 4 vCPUs (AMD EPYC).", "Together these used 28 vCPU-minutes."]}}